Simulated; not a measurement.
{"formula": "CuIn2PS2", "space_group": "I-4m2", "property": "band gap", "method": {"name": "HSE06, without phonons or spin–orbit coupling, but for the values that name the coupling", "program": "dft", "known_error": "In our tests on 80 compounds of Cu or Ag, HSE06 missed the measured gap by 0.35 eV on average, and was usually too narrow."}, "notes": ["The change that spin–orbit coupling makes to the gap is from HSE06 made self-consistent with it."], "values": {"band_gap_eV": 0.98, "gap_type": "direct", "valence_top_at": "Γ", "conduction_bottom_at": "Γ", "least_direct_gap_eV": 0.98, "band_gap_with_spin_orbit_eV": 0.97, "least_direct_gap_with_spin_orbit_eV": 0.97}, "structure": {"cell": {"a": 4.04, "c": 16.703}, "sites": [["Cu", "2a", 0, 0, 0], ["In", "4e", 0, 0, 0.3409], ["P", "2c", 0, 0.5, 0.25], ["S", "4f", 0, 0.5, 0.5699]], "relaxed_in": "r²SCAN", "starting_structure": "a calculated one, made by putting other elements into a structure from the Materials Project or the Crystallography Open Database and relaxing it with the learned potential PET-OMat"}, "ground_state": {"method": "r²SCAN", "program": "dft", "energy_above_hull_meV_per_atom": 16, "band_gap_eV": 0.22, "magnetic_order": "none"}, "run_times": {"this_property": ["HSE06 single point with band energies, 2 runs (6 atoms, 147 k-points): 27 s (bands at 1 k-point) and 55 s (bands at 3 k-points) on 16 vCPUs (AMD EPYC).", "HSE06 single point (6 atoms, 147 k-points): 17 s on 16 vCPUs (AMD EPYC).", "r²SCAN+SOC single point with band energies (6 atoms, 100 k-points, with a search for the band edges): 59 s on 16 vCPUs (Intel Xeon).", "HSE06+SOC single point with band energies, 2 runs (6 atoms, 147 k-points): 2.8 min (bands at 3 k-points) and 5.7 min (bands at 1 k-point) on 16 vCPUs.", "Together these used 3.0 vCPU-hours."]}}